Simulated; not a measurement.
{"material": "amorphous Si₇₈B₁₃Ca₉ oxynitride with 71% N", "nominal_atomic_percent": {"B": 5.5, "Ca": 3.81, "N": 40.94, "O": 16.72, "Si": 33.03}, "how_its_cells_were_made": "The learned potential PET-MAD-S 1.6 cooled 6 melts of about 99 atoms (starting temperature 4100 to 4300 K) at 110 to 120 K/ps, with its pressure corrected to DFT's, to 45% of their starting temperature, and then to 300 K in a few ps. VASP, in r²SCAN+rVV10 without spin, then relaxed each glass's atoms and volume at 0 K. Springs kept the hot anions from pairing. So fast a quench leaves more disorder than a real glass has, and the composition may really crystallise or unmix.", "cell": "Number 4 of 6. One cell's values scatter about the glass's.", "atoms_in_the_cell": {"B": 5, "Ca": 4, "N": 41, "O": 16, "Si": 33}, "structure": {"method": "A learned potential's quench, last relaxed in r²SCAN+rVV10 by our DFT code.", "cubic_cell_side_angstrom": 10.695, "positions_angstrom": {"B": [[1.81, 6.05, 3.13], [3.92, 1.19, 5.43], [8.8, 5.79, 6.67], [0.12, 6.41, 2.1], [8.09, 0.71, 4.7]], "Ca": [[2.54, 8.4, 10.13], [7.38, 0.76, 0.19], [4.87, 5.26, 1.75], [1.73, 4.72, 10.01]], "N": [[0.41, 0.55, 1.95], [0.63, 0.48, 6.05], [6.98, 5.61, 3.42], [0.68, 7.01, 3.26], [4.03, 7.9, 1.23], [3.92, 1.19, 3.93], [1.7, 9.0, 7.68], [0.21, 2.98, 2.53], [7.61, 5.69, 9.43], [3.45, 10.56, 5.81], [2.19, 9.36, 3.07], [9.58, 9.64, 7.36], [5.76, 3.67, 8.0], [3.26, 6.51, 3.41], [10.25, 4.3, 9.44], [4.52, 4.8, 5.58], [3.31, 2.88, 9.25], [7.63, 7.97, 3.5], [6.01, 8.22, 9.92], [1.03, 2.18, 10.39], [1.79, 4.77, 4.13], [5.69, 3.24, 2.79], [8.08, 1.21, 6.11], [0.62, 8.83, 0.68], [9.06, 1.16, 3.7], [9.26, 2.03, 0.2], [4.23, 2.2, 6.39], [9.87, 1.9, 7.97], [9.48, 6.84, 1.57], [6.86, 3.42, 5.35], [3.12, 6.74, 6.15], [8.7, 9.77, 1.71], [2.81, 0.67, 8.39], [10.0, 3.03, 5.42], [8.47, 4.45, 7.17], [6.81, 7.0, 1.11], [4.09, 8.7, 7.91], [3.05, 3.31, 2.01], [1.23, 5.45, 1.73], [8.77, 8.27, 9.97], [5.4, 6.41, 7.92]], "O": [[0.82, 8.44, 5.52], [8.48, 3.63, 3.24], [4.51, 9.03, 3.77], [5.22, 4.64, 10.17], [5.81, 7.22, 5.45], [10.18, 9.45, 3.74], [7.95, 0.01, 8.76], [8.4, 6.45, 5.57], [5.61, 1.9, 10.32], [6.14, 9.61, 1.71], [7.2, 10.48, 4.15], [7.12, 8.47, 7.69], [2.6, 0.09, 0.4], [9.5, 6.44, 7.68], [2.34, 6.61, 8.83], [1.63, 2.85, 7.04]], "Si": [[1.59, 3.95, 2.62], [0.74, 8.52, 3.94], [3.07, 5.53, 4.88], [5.63, 8.1, 8.29], [4.8, 6.31, 6.35], [3.07, 10.01, 7.42], [1.45, 10.07, 1.45], [5.0, 3.08, 9.5], [8.39, 3.03, 6.17], [10.69, 1.98, 1.1], [2.46, 1.38, 9.95], [9.74, 2.75, 3.75], [3.01, 2.22, 7.64], [7.44, 7.18, 10.23], [9.76, 10.65, 2.77], [3.56, 8.07, 2.83], [6.1, 5.15, 8.81], [7.36, 9.47, 2.84], [6.94, 3.89, 3.69], [0.28, 2.03, 6.52], [9.66, 8.48, 0.79], [7.14, 6.84, 4.65], [8.91, 0.56, 7.47], [5.61, 8.27, 0.87], [0.44, 9.63, 6.63], [9.09, 5.12, 8.65], [4.22, 2.53, 2.88], [7.91, 6.69, 2.36], [10.14, 2.62, 9.55], [8.43, 9.09, 8.48], [5.4, 3.48, 6.29], [2.64, 7.54, 7.55], [3.46, 10.22, 4.13]]}}, "density": {"method": "The volume that VASP's r²SCAN+rVV10 gave after the learned potential's quench.", "known_error": "It was 4% from the measured density (root mean square) in 45 oxide glasses and dense films.", "g_per_cm3": 2.68}, "thermal_conductivity": {"method": "Calculated by the harmonic theory of Allen and Feldman, in r²SCAN+rVV10 without spin, by our plane-wave PAW DFT code. That relaxed the cell's atoms again at its volume, to 0.003 eV/Å, and found its force constants by perturbation theory, at 500 eV and Γ. They were interpolated to 4×4×4 wavevectors, with the long-ranged forces of the Born charges. A mode's diffusivity sums its couplings to the others by the heat flux, and we gave that sum's delta function a Gaussian's standard deviation of 1.8 meV, which is four spacings of the lower half of the modes. The modes have Bose–Einstein statistics, and the structure is frozen at every temperature. Anharmonicity, the long free paths of sound waves, any electrons' heat and a film's interfaces are left out.", "known_error": "It usually reads low, and it failed its check on films. For about 55 bulk oxide glasses at room temperature, it gave a median 0.8 of the measured value, and 0.65 to 1.1 for eight in ten. About a quarter of those were measured as diffusivities, which we multiplied by our own heat capacities. For 19 oxide and nitride films the median was 0.8 too, but that range was 0.5 to 1.6, and it predicted the changes between one laboratory's films no better than assuming none. In–Zn and In–Ga–Zn oxides read 0.45 to 0.75, and no oxide of Hf or Zr could be checked. Other temperatures are nearly unchecked, and the cold values can be much lower still, as Si₃N₄'s was at 100 K.", "cautions": ["Some of these results are doubtful; see the notes after them."], "at_300_k_w_per_m_k": 1.04, "along_x_y_and_z_at_300_k_w_per_m_k": [1.01, 1.01, 1.1], "by_temperature_w_per_m_k": {"100 K": 0.424, "150 K": 0.65, "200 K": 0.818, "250 K": 0.945, "300 K": 1.04, "400 K": 1.17, "500 K": 1.26, "600 K": 1.31}, "notes_on_the_results": {"cautions": ["In this cell, halving or doubling the Gaussian changes the value at 100 K by 12%."]}}, "dielectric_response": {"method": "Perturbation theory in r²SCAN+rVV10 by our DFT code, on a shifted 2×2×2 mesh, with the ions' part from the harmonic modes at Γ. One soft mode can dominate that part in a cell.", "known_error": "These weren't themselves checked against measurements. In 356 oxide cells both constants were a median 2% above those of a method in VASP, whose static constant erred by about 25% against measured oxides. That one was 1.6 to 1.8 times too high for five of nine films with much La or Zr, and only 0.4 to 0.6 of the four highest measured constants, those of Nb₂O₅, SrTa₂O₆, LaLuO₃ and a bismuth borate.", "electronic_dielectric_constant": 3.38, "static_dielectric_constant": 6.86, "mean_born_charges_e": {"B": 1.94, "Ca": 2.4, "N": -2.26, "O": -1.86, "Si": 3.13}}, "run_times": ["r²SCAN+rVV10 relaxation, perturbation theory with a field and Allen–Feldman sums in our DFT code (99 atoms): 372 s on 16 vCPUs (AMD EPYC)."]}